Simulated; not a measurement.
{"formula": "C13H19N3S2", "space_group": "P-1", "property": "refractive index and optical absorption", "method": {"name": "r²SCAN+rVV10 by independent particles, moved to HSE06's gap, without excitons, local fields, phonons or spin–orbit coupling", "program": "dft", "known_error": "In our tests on three crystals of molecules or rare-gas atoms the refractive index was 6 to 9% too high, partly because their relaxed cells are denser than the measured ones."}, "notes": ["Local fields, which are strong in a molecule or a molecular ion, would lower the index most along its bonds, and can halve the birefringence.", "The onsets rest on HSE06's gap, which is too narrow in such crystals, and leave out excitons, which lower a real edge and so take back much of that error, or reverse it. In our two tests, that gap lay 0.3 and 0.4 eV above the measured edge of absorption.", "Coordinates of k are in the reciprocal axes of the conventional cell.", "The remaining notes are on the crystal's structure and ground state.", "In a crystal of molecules, the gap in r²SCAN+rVV10 was typically 35 to 45% narrower than by G₀W₀ in our tests."], "caution": "Some of these results are doubtful; see the notes after them.", "structure": {"cell": {"a": 6.749, "b": 8.091, "c": 13.707, "alpha": 89.09, "beta": 84.86, "gamma": 70.16}, "sites": [["C", "2i", 0.0039, 0.2445, 0.086], ["C", "2i", 0.0646, 0.2615, 0.9889], ["C", "2i", 0.0951, 0.1851, 0.2588], ["C", "2i", 0.1382, 0.1741, 0.7399], ["C", "2i", 0.1499, 0.2075, 0.1573], ["C", "2i", 0.184, 0.3234, 0.7886], ["C", "2i", 0.2771, 0.2437, 0.957], ["C", "2i", 0.2646, 0.3679, 0.4689], ["C", "2i", 0.3036, 0.7896, 0.5566], ["C", "2i", 0.3612, 0.1857, 0.1255], ["C", "2i", 0.4239, 0.2037, 0.0289], ["C", "2i", 0.4191, 0.5705, 0.1548], ["C", "2i", 0.4484, 0.7457, 0.1713], ["H", "2i", -0.0159, 0.9133, 0.578], ["H", "2i", 0.04, 0.42, 0.8231], ["H", "2i", 0.0523, 0.7124, 0.0636], ["H", "2i", 0.0209, 0.2242, 0.6868], ["H", "2i", 0.0778, 0.0981, 0.794], ["H", "2i", 0.1593, 0.742, 0.8917], ["H", "2i", 0.1276, 0.443, 0.4309], ["H", "2i", 0.2268, 0.1354, 0.3048], ["H", "2i", 0.2496, 0.3948, 0.7337], ["H", "2i", 0.2821, 0.0846, 0.7009], ["H", "2i", 0.253, 0.2414, 0.4915], ["H", "2i", 0.2774, 0.4422, 0.5322], ["H", "2i", 0.2676, 0.5695, 0.1895], ["H", "2i", 0.3343, 0.8524, 0.1349], ["H", "2i", 0.4777, 0.1551, 0.1789], ["H", "2i", 0.4574, 0.5354, 0.8131], ["H", "2i", 0.4222, 0.7796, 0.2493], ["H", "2i", 0.4262, 0.5408, 0.077], ["H", "2i", 0.4115, 0.8143, 0.9916], ["N", "2i", 0.098, 0.7819, 0.7037], ["N", "2i", 0.1151, 0.8274, 0.6078], ["N", "2i", 0.3375, 0.2613, 0.8611], ["S", "2i", 0.3264, 0.8581, 0.4415], ["S", "2i", 0.4859, 0.3382, 0.3795]], "relaxed_in": "r²SCAN+rVV10", "starting_structure": "a measured one from the Crystallography Open Database"}, "values": {"refractive_index_at_long_wavelengths": 1.96, "electronic_permittivity": 3.84, "refractive_index_at_589_nm": 2.23, "refractive_index_at_589_nm_by_polarisation": {"at 14° from b": 1.6, "at 32° from a": 1.89, "at 30° from c": 2.97}, "birefringence_at_long_wavelengths": 0.812, "birefringence_at_589_nm": 1.375, "abbe_number": null, "onset_of_direct_absorption_at_1_per_μm_eV": 2.72, "onset_above_band_gap_eV": 0.07, "onset_of_direct_absorption_at_10_per_μm_eV": 2.72, "direct_absorption_at_589_nm_per_μm": 0, "efficiency_of_an_ideal_solar_cell_0.5_μm_thick_by_direct_absorption_percent": 6.6}, "ground_state": {"method": "r²SCAN+rVV10", "program": "dft", "energy_above_hull_meV_per_atom": 178, "magnetic_order": "none"}, "notes_on_the_results": {"notes": ["Every transition is moved up by 0.62 eV, which makes the least direct gap 2.72 eV, as in HSE06. The band gap in HSE06 is 2.65 eV, and without phonons nothing is absorbed between the two.", "The transition across r²SCAN+rVV10's least direct gap, at a point near k = (0.12, 0.46, 0.3), is weak: its Kane energy 2|p|²/m is 0.03 eV, as a mean over polarisations. The first transition at that point whose mean Kane energy is 1 eV or more lies 0.10 eV higher. But absorption is strong just above that gap, so the transition across the least direct gap doesn't describe the edge.", "Some polarisation reaches 1 per μm at 2.72 eV, but from 3.48 to 3.69 eV none does, and only at 3.81 eV do they all. The first polarisation lies at 31° from c and the last at 20° from b, 81° apart. In between, the strongest absorption falls back to 0.00 per μm, at 3.48 eV.", "Up to 10 eV, the mean ε₂, smoothed by 0.1 eV, has 5 peaks, of which the lowest in energy and the most prominent are 11 at 2.9 eV, 1.6 at 4.2 eV, 1.6 at 6.0 eV and 1.8 at 7.5 eV.", "The mean index rises by 0.5639 from 656 to 486 nm, for an Abbe number of 2.2, which doesn't count, since the crystal absorbs at or near those wavelengths.", "Sunlight (AM1.5G) offers 4.5 mA/cm² above the band gap of 2.65 eV, of which a film 500 nm thick on a mirror, with no reflection at its front, absorbs 3.1 by direct transitions. With only the radiative loss of a perfect absorber with that gap, a film's efficiency would be 6.6%.", "A weaker band lies below the main absorption, and the onset at 1 per μm may be either's.", "The remaining notes are on the crystal's structure and ground state.", "Its volume ends 7% smaller than in the measured structure from which it began. The calculation leaves out thermal and zero-point expansion."]}, "run_times": {"this_property": ["HSE06 single point with band energies (74 atoms, 18 k-points, bands at 9 k-points): 42 s on 32 vCPUs (Intel Xeon).", "r²SCAN+rVV10 single point with independent-particle optics (74 atoms, 24 k-points, 12-point k-mesh for the optics, 271 bands, k·p interpolation between the k-points): 88 s on 16 vCPUs (Intel Xeon).", "r²SCAN+rVV10 single point with independent-particle optics (74 atoms, 24 k-points, 1 k-point for the optics, 95 empty bands): 54 s on 16 vCPUs (AMD EPYC).", "Together these used 60 vCPU-minutes."]}}